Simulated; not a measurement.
{"formula": "Hg2ZnTe3", "space_group": "Cc", "property": "point defect", "of": {"defect": "Te vacancy", "site": ["Te", "4a", 0.1428, 0.0846, 0.3833]}, "method": {"name": "r²SCAN+rVV10 supercell at one k-point, searched from several starting structures in PBEsol, corrected for its size, and set against HSE06's band edges", "program": "VASP 6.6.1, with our DFT code for the band edges and the permittivity, and pydefect 0.10.1 for the correction", "known_error": "Seven anion vacancies' levels were 0.6 eV from measured ones on average; formation energies were 0.5 eV off for Schottky and Frenkel pairs, nearly all in halides, and a like calculation of neutral oxygen vacancies was 0.8 eV off."}, "notes": ["The remaining notes are on the crystal's structure and ground state.", "With spin–orbit coupling a gap in r²SCAN+rVV10 is usually too narrow, so it needn't be nearer the real one than the gap without."], "caution": "Some of these results are doubtful; see the notes after them.", "structure": {"cell": {"a": 7.79, "b": 13.539, "c": 7.785, "beta": 109.25}, "sites": [["Hg", "4a", 0, 0.0847, 0], ["Hg", "4a", 0.0037, 0.2551, 0.4996], ["Zn", "4a", 0.0009, 0.42, 0.9984], ["Te", "4a", 0.1163, 0.4261, 0.3588], ["Te", "4a", 0.1212, 0.2603, 0.8824], ["Te", "4a", 0.1428, 0.0846, 0.3833]], "relaxed_in": "r²SCAN+rVV10", "starting_structure": "a calculated one from the Alexandria database"}, "values": {"host_band_gap_eV": 0.66, "stable_charges": [2, 0, -2], "transition_levels": [{"charges": "+2/0", "above_valence_band_eV": 0.29, "below_conduction_band_eV": 0.37}, {"charges": "0/-2", "above_valence_band_eV": 0.63, "below_conduction_band_eV": 0.03}], "formation_energy_with_fermi_level_at_valence_band_top_eV": {"+2": 0.89, "0": 1.46, "-1": 2.31, "-2": 2.72, "-3": 4.12}, "formation_energy_with_fermi_level_in_mid_gap_eV": 1.46, "growth_for_these_energies": {"favours_the_defect": "most", "chemical_potentials_from_elements_at_0_K_eV": {"Te": -0.32}, "in_equilibrium_with": ["elemental Hg", "solid HgTe from the Materials Project"]}, "opposite_growth": {"chemical_potentials_from_elements_at_0_K_eV": {"Te": 0.0}, "in_equilibrium_with": ["elemental Te"], "adds_to_formation_energy_eV": 0.32}}, "ground_state": {"method": "r²SCAN+rVV10", "program": "our DFT code", "energy_above_hull_meV_per_atom": 5, "magnetic_order": "none"}, "notes_on_the_results": {"notes": ["Charges from +2 to −4 were calculated, in a supercell of 48 atoms whose images lie 11.9 Å apart. There, at one mean-value k-point, away from Γ, VASP relaxed 22 defect structures with PBEsol, and then, with r²SCAN+rVV10, the best at each charge that the defect held. A relaxation stops, often at its first step in the second functional, once it is predicted to gain under 4 meV more in the first or 8 meV in the second, and that gain is counted. One that runs out of steps may have up to 50 meV left. The size correction (after Kumagai and Oba) uses a static permittivity of 16.3 to 16.6 by axis, from our DFT code's perturbation theory with r²SCAN. That functional gives this crystal a direct gap of only 0.23 eV, so the permittivity is a rough one, from a coarse k-mesh that avoids the points of high symmetry. Of three sites it is on the one that is lowest at a charge of +2, by 0.02 and 0.20 eV in PBEsol. Its other charges were started only there, and on another site its levels may differ.", "Aligned by the mean electrostatic potential, HSE06's valence-band top lies 0.21 eV below r²SCAN+rVV10's, and its conduction-band bottom 0.24 eV above r²SCAN+rVV10's, whose gap is 0.20 eV with the supercell's settings. Spin–orbit coupling is left out, and may narrow that gap by up to a few tenths of an eV. Unless it is said below, a deep level stays put while those edges move, so its depth changes by that edge's shift.", "The level (+2/0) takes more than one electron at once (negative U), and there the charge +1 lies at most 0.29 eV higher (as 0 with a free hole). The level (0/−2) takes more than one electron at once (negative U), and there the charge −1 lies 0.22 eV higher.", "At a charge of +2, its nearest Zn (at first 2.63 Å away) moves about 0.65 Å outwards, and its 3 nearest Hg (at first 2.82 Å away) move about 0.65 Å outwards. At a charge of 0, one Hg atom nearby moves 1.0 Å towards the site, and then has 1 Hg at 2.73 Å and 3 Te at 3.05 to 3.11 Å, while 2 other Hg atoms move 0.7 to 0.9 Å. At a charge of −2, one Hg atom nearby moves 1.7 Å towards the site, and then has 1 Zn at 2.67 Å, 1 Hg at 3.08 Å and 1 Te at 3.10 Å, while one other Hg atom moves 1.7 Å towards the site.", "These energies put the crystal 5 meV per atom above its competing phases of other formulas, which is within the functional's error, so it is taken as level with them, which narrows the chemical potentials' range or fixes them.", "At a charge of −2 the defect can capture a hole from the valence-band top, which frees 0.41 eV. Its luminescence isn't settled, since with the atoms held the charge of −1 didn't stay on the defect, so these numbers are only for information. The atoms then rearrange, by 42.3 amu^½ Å in mass-weighted distance, and give 0.16 eV to phonons, so the emission peaks at 0.25 eV. Of that relaxation, 0.06 eV is the correction for the cell's size, mostly for the ions' polarisation beyond it. The motion and its forces are only those within the cell. An atom moves by 1.5 Å or more, so that distance is too long if a like site lies nearer. By the forces that set off that motion, the phonons' mean energy is 6 meV, and so the Huang–Rhys factor is 28. That makes the band 0.07 eV wide at half its height in the cold, and 0.22 eV at 300 K. The two states' parabolas cross 0.09 eV up, which is the classical barrier to capture without light. Any error in HSE06's gap passes into these energies. This capture is at the level (−1/−2), 0.41 eV above the valence-band top and 0.25 eV below the conduction-band bottom. That isn't among the levels above, since the state at a charge of −1 misses being stable by 0.22 eV where it comes nearest. In that state, with one unpaired electron and 44% of the atoms' spin on two Hg and one Te, one Hg atom nearby moves 1.8 Å towards the site, and then has 2 Hg at 2.81 to 2.85 Å and 1 Te at 3.29 Å.", "That near the valence-band top, and at so high a charge, (+2/0) may not lie in the gap at all, given the error of the correction for the cell's size. That near the conduction-band bottom, and at so high a charge, (0/−2) may not lie in the gap at all, given the error of the correction for the cell's size.", "With the Fermi level at the valence-band top, the formation energy is 5.24 eV at a charge of −4. By these runs that charge is never stable, and in a larger cell the defect may not keep it.", "At a charge of −3, where it isn't stable, the last carriers may be the band's own, which only so small a cell holds near the defect. The level (0/−2) lies inside r²SCAN's own conduction band, and would leave the gap if it moved with that edge to HSE06's. Only the nearest neighbours are listed, so longer bonds may be left out.", "The remaining notes are on the crystal's structure and ground state.", "In r²SCAN+rVV10, a gap as narrow as this crystal's is often half the real one, or less."]}, "run_times": {"this_property": ["Our DFT code, r²SCAN single point, 2 runs (12 atoms): 32 s (3×3×3 k-mesh) and 72 s (108 k-points) on 4 vCPUs (Intel Xeon).", "Our DFT code, r²SCAN single point with band energies, 4 runs (12 atoms): from 21 s (60 k-points, bands at 4 k-points) to 75 s (4×4×4 k-mesh, bands at 94 k-points) on 4 vCPUs, summing to 2.6 min.", "Our DFT code, HSE06 single point (12 atoms, 36 k-points): 1.7 min on 16 vCPUs (AMD EPYC).", "Our DFT code, HSE06 single point with band energies (12 atoms, 36 k-points, bands at 5 k-points): 4.6 min on 16 vCPUs (Intel Xeon).", "Our DFT code, r²SCAN DFPT permittivity and Born charges with their ground state (12 atoms, 3×3×3 k-mesh): 14 min on 4 vCPUs (AMD EPYC 9R45).", "Our DFT code, r²SCAN DFPT Γ-point phonons with their ground state (12 atoms, 3×3×3 k-mesh): 3.7 min on one H100 GPU.", "pydefect, finite-size charge corrections, 25 runs: 1 to 4 s each on 4 vCPUs, summing to 56 s.", "Its runs, timed or not, include those on the perfect crystal, and any on an element, but not those behind its hull of competing phases."]}}